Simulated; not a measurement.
{"formula": "Na2SrMgBi2", "space_group": "Pmc2_1", "property": "lattice thermal conductivity", "of": {"temperature_K": 300}, "method": {"name": "the phonons' Boltzmann equation with three-phonon, four-phonon and isotope scattering, and wave-like tunnelling between branches, on forces from r²SCAN+rVV10", "program": "The DFT code, phono3py 4.13 and FourPhonon 1.3, with our own scripts for the force constants", "known_error": "In our test of r²SCAN near 300 K on 44 crystals that are bonded in three dimensions, it lay typically 13% above single crystals' measured values and 50% above polycrystals', and one in ten was off by a factor of 2."}, "notes": ["Sr and Mg are ordered here on sites with like surroundings, over which a real sample may mix them at random. The conductivity is the ordered model's. Scattering by disorder is left out, so the disordered alloy's may be several times lower, above all where it mixes unlike masses.", "The conductivity is a mean over directions, for the perfect lattice as it is at 0 K, whether or not that survives to this temperature.", "The force constants were fitted to the forces in 118 randomly displaced supercells, with Born charges found by perturbation theory with r²SCAN.", "The strongest bonds set the cubic forces' share, which says little of a loosely held atom.", "The carriers' medians are weighted by the heat that each mode carries, and that of the free path needn't be the product of the other two. These medians follow whichever modes still carry the heat, so more scattering can raise them.", "Branches are counted from the lowest at each wavevector.", "The phonons' mesh has 637 wavevectors, and a listed mode's share of the heat is that of all its equivalent wavevectors together. The modes nearest Γ also stand for the longer waves that the mesh misses, so their shares, and those of the lowest frequencies, depend on the mesh.", "Tunnelling between branches is in the conductivity, and is left out of the shares of the heat and of the medians.", "An element's sites are numbered in the order in which the structure lists them.", "Wavevectors q are in the reciprocal axes of the conventional cell.", "The vibrations are calculated without spin–orbit coupling, which can shift them with such heavy atoms.", "The remaining notes are on the crystal's structure and ground state.", "Without spin–orbit coupling, the gap in r²SCAN+rVV10 of a compound of Pb, Bi or Po can be far wider than the real one, as it is in PbTe and Bi₂Te₃.", "With spin–orbit coupling a gap in r²SCAN+rVV10 is usually too narrow, so it needn't be nearer the real one than the gap without."], "structure": {"cell": {"a": 4.89, "b": 9.221, "c": 8.175}, "sites": [["Na", "2a", 0, 0.1654, 0], ["Na", "2b", 0.5, 0.0796, 0.3236], ["Sr", "2a", 0, 0.442, 0.3619], ["Mg", "2b", 0.5, 0.3103, 0.7071], ["Bi", "2a", 0, 0.1569, 0.6147], ["Bi", "2b", 0.5, 0.376, 0.0762]], "relaxed_in": "r²SCAN+rVV10", "starting_structure": "a calculated one, made by putting other elements into a structure from the Materials Project or the Crystallography Open Database and relaxing it with the learned potential PET-OMat"}, "values": {"conductivity_W_per_m_K": 0.85, "conductivity_by_axis_W_per_m_K": {"a": 1.0, "b": 0.61, "c": 0.93}, "isotopically_pure_conductivity_W_per_m_K": 0.86, "conductivity_in_100_nm_grains_W_per_m_K": 0.64, "conductivity_by_axis_within_one_100_nm_grain_W_per_m_K": {"a": 0.82, "b": 0.43, "c": 0.68}, "frequency_below_which_heat_is_carried_in_100_nm_grains_cm-1": {"50%": 33, "90%": 102}, "percent_of_heat_by_the_lowest_three_branches_in_100_nm_grains": 66, "lattice_thermal_diffusivity_mm2_per_s": 0.65, "isochoric_heat_capacity_MJ_per_m3_K": 1.31, "heat_carriers": {"median_free_path_nm": 17, "median_speed_km_per_s": 1.6, "median_lifetime_ps": 10, "percent_of_heat_capacity_that_carries_half_the_heat": 0.76}, "frequency_below_which_heat_is_carried_cm-1": {"50%": 26, "90%": 72}, "percent_of_heat_by_frequency_cm-1": {"0 to 20": 35, "20 to 40": 37, "40 to 60": 13, "60 to 80": 8, "80 to 100": 1, "100 to 120": 2, "120 to 140": 1, "140 to 160": 1, "over 160": 4}, "percent_of_heat_by_branch": {"1": 18, "2": 27, "3": 30, "4": 3, "5": 3, "6": 3, "7 to 36": 17}, "modes_that_carry_the_most_heat": [{"branch": 3, "at": "q = (0, 0, 1/7)", "equivalent_wavevectors": 2, "frequency_cm-1": 18, "speed_km_per_s": 3.0, "lifetime_ps": 53, "percent_of_heat": 4.6}, {"branch": 3, "at": "q = (0, 1/7, 0)", "equivalent_wavevectors": 2, "frequency_cm-1": 15, "speed_km_per_s": 2.9, "lifetime_ps": 66, "percent_of_heat": 4.3}, {"branch": 3, "at": "q = (1/13, 0, 0)", "equivalent_wavevectors": 2, "frequency_cm-1": 17, "speed_km_per_s": 3.1, "lifetime_ps": 47, "percent_of_heat": 3.6}, {"branch": 2, "at": "q = (1/13, 0, 1/7)", "equivalent_wavevectors": 4, "frequency_cm-1": 15, "speed_km_per_s": 1.8, "lifetime_ps": 67, "percent_of_heat": 3.1}, {"branch": 3, "at": "q = (0, 1/7, 1/7)", "equivalent_wavevectors": 4, "frequency_cm-1": 23, "speed_km_per_s": 2.7, "lifetime_ps": 26, "percent_of_heat": 2.8}, {"branch": 3, "at": "q = (1/13, 0, 1/7)", "equivalent_wavevectors": 4, "frequency_cm-1": 25, "speed_km_per_s": 3.0, "lifetime_ps": 16, "percent_of_heat": 2.2}, {"branch": 2, "at": "q = (0, 1/7, 0)", "equivalent_wavevectors": 2, "frequency_cm-1": 9, "speed_km_per_s": 1.7, "lifetime_ps": 98, "percent_of_heat": 2.2}, {"branch": 2, "at": "q = (0, 1/7, 1/7)", "equivalent_wavevectors": 4, "frequency_cm-1": 14, "speed_km_per_s": 1.8, "lifetime_ps": 46, "percent_of_heat": 2.0}], "heat_capacity_weighted_anharmonic_linewidth_percent_of_frequency": 3.2, "cubic_forces_at_classical_thermal_displacements_percent_of_harmonic": 22, "four_phonon_percent_of_heat_carrying_phonons_scattering": 12, "tunnelling_percent_of_conductivity": 9}, "ground_state": {"method": "r²SCAN+rVV10", "program": "dft", "energy_above_hull_meV_per_atom": 0, "magnetic_order": "none"}, "notes_on_the_results": {"notes": ["The conductivity would be 13% higher without four-phonon scattering, and unchanged in the relaxation-time approximation.", "Our own correction for the longest sound waves, which phono3py's mesh samples poorly, gives 14% of the conductivity.", "The grains' walls are taken to scatter every phonon. The conductivity in grains includes 0.07 W/(m K) of tunnelling, which was calculated again with the walls' scattering added to the modes' widths. The values by axis within one grain include tunnelling.", "Tunnelling isn't calculated again for the mean values without four-phonon scattering and with one isotope of each element, but is held at 0.07 W/(m K).", "By the fitted force constants, the lowest optical mode at Γ is 45 cm⁻¹, moving the atoms mostly along a, with 94% of its kinetic energy on Bi (93% on Bi1); and the lowest mode of the waves that double the cell, at q = (0, 1/2, 0), is 14 cm⁻¹, moving the atoms mostly along a, with 77% of its kinetic energy on Bi (45% on Bi1 and 32% on Bi2) and 15% on Sr. Under 40 cm⁻¹ the fit can be off by tens of cm⁻¹, and can hide a weak instability. A mode can be low because its atoms are heavy, so these shares needn't show which atom is held most loosely.", "A separate calculation of its harmonic spectrum, by frozen waves, found no imaginary mode at its own wavevectors."]}, "run_times": {"this_property": ["Drawing of randomly displaced supercells: 2 s on 4 vCPUs (AMD EPYC).", "r²SCAN+rVV10 single point, 122 runs: from 11 s (36 atoms, 15 k-points) to 1.9 min (60 atoms, 18 k-points) on 16 vCPUs, summing to 60 min.", "r²SCAN DFPT permittivity and Born charges with their ground state (12 atoms, 108 k-points, further k-points of its own for the field's response): 77 s on 16 vCPUs (AMD EPYC).", "phono3py and FourPhonon, phonon Boltzmann transport with three-phonon scattering and randomly sampled four-phonon processes, after a fit of force constants to given forces (12 atoms, 637 three-phonon q-points): 2.9 min on 16 vCPUs (Intel Xeon).", "Together these used 17 vCPU-hours."]}}